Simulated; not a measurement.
{"series": "Core levels after adsorption of NHx on bare Rh(111)", "what_changes": "the number of H", "about": "These values are gathered from the members' own records, and the series may have further members that aren't given here. A pair of members is compared in the methods that have both. The methods disagree on it if two put it in opposite orders, each by more than any stated margin, and it's otherwise too close to tell if one is within that margin. Signs are counted likewise. A percentage is null where the mean size is within the margin. Agreement between methods doesn't show that they're right.", "quantities": [{"quantity": "N 1s binding energy from the Fermi level, in eV", "methods_and_checks": ["Plane-wave PAW DFT in VASP 6.6.1, as the difference of total energies with and without a core hole, corrected on a surface for the hole's periodic images. Each functional takes the same structure, which r²SCAN+rVV10 in our DFT code relaxed, mostly from a learned potential's proposal. Each element's binding energies are tied to one measured line, so the functionals' agreement on their size shows little, and it's their changes between members that test them. The runs have a frozen core, and on our test molecules r²SCAN's 2p shifts of Al, Si, P and S were on average 6 to 7% larger than all-electron PySCF's, by up to 0.6 eV, and some metals' were off by as large a share or more. A small shift whose initial- and final-state parts nearly cancel can be off by a larger one. A member with unlike atoms of an element gives the sort that its note names. Unless the quantity names an element, that atom can be of another element from one member to the next, as the one that binds comes first. Outside metals each face has its own zero, its vacuum level, so a change of binding energy between faces includes that of their potentials, and spectra wouldn't show it as it stands. Members can differ in their site and coverage, and their own records have the known errors."], "members": [{"member": "N", "note": "1s of N, bonded to 3 Rh of the surface", "r²SCAN": 397.35, "RPBE": 397.45, "PBEsol": 397.67}, {"member": "NH", "note": "1s of N in NH, bonded to H, and to 3 Rh of the surface", "r²SCAN": 397.61, "RPBE": 397.72, "PBEsol": 397.88}, {"member": "NH2", "note": "1s of N in NH2, bonded to 2 H, and to 2 Rh of the surface", "r²SCAN": 398.06, "RPBE": 398.14, "PBEsol": 398.2}, {"member": "NH3", "note": "1s of N in NH3, bonded to 3 H, and to Rh of the surface", "r²SCAN": 400.04, "RPBE": 400.01, "PBEsol": 399.93}], "agreement": {"margin": 0.1, "all methods": {"on_each_member's_sign": {"agree": 4, "disagree": 0}, "on_each_pair's_order": {"agree": 6, "disagree": 0}}, "RPBE against r²SCAN": {"on_each_member's_sign": {"agree": 4, "disagree": 0}, "on_each_pair's_order": {"agree": 6, "disagree": 0}, "mean_difference": 0.065, "mean_absolute_difference_as_percent_of_the_mean_size": 0.0, "mean_absolute_difference_in_changes_between_members_as_percent_of_their_mean_size": 5.2}, "PBEsol against r²SCAN": {"on_each_member's_sign": {"agree": 4, "disagree": 0}, "on_each_pair's_order": {"agree": 6, "disagree": 0}, "mean_difference": 0.155, "mean_absolute_difference_as_percent_of_the_mean_size": 0.1, "mean_absolute_difference_in_changes_between_members_as_percent_of_their_mean_size": 16.7}}}, {"quantity": "shift from the substrate's own line, of a surface atom that the species has changed, in eV", "methods_and_checks": ["Plane-wave PAW DFT in VASP 6.6.1, as the difference of total energies with and without a core hole, corrected on a surface for the hole's periodic images. Each functional takes the same structure, which r²SCAN+rVV10 in our DFT code relaxed, mostly from a learned potential's proposal. Each element's binding energies are tied to one measured line, so the functionals' agreement on their size shows little, and it's their changes between members that test them. The runs have a frozen core, and on our test molecules r²SCAN's 2p shifts of Al, Si, P and S were on average 6 to 7% larger than all-electron PySCF's, by up to 0.6 eV, and some metals' were off by as large a share or more. A small shift whose initial- and final-state parts nearly cancel can be off by a larger one. A member with unlike atoms of an element gives the sort that its note names. Unless the quantity names an element, that atom can be of another element from one member to the next, as the one that binds comes first. Outside metals each face has its own zero, its vacuum level, so a change of binding energy between faces includes that of their potentials, and spectra wouldn't show it as it stands. Members can differ in their site and coverage, and their own records have the known errors."], "members": [{"member": "N", "note": "3d5/2 of surface Rh bonded to 9 Rh, and to N of the species", "r²SCAN": 0.08, "RPBE": 0.05, "PBEsol": 0.03}, {"member": "NH", "note": "3d5/2 of surface Rh bonded to 9 Rh, and to N of the species", "r²SCAN": -0.08, "RPBE": -0.1, "PBEsol": -0.11}, {"member": "NH2", "note": "3d5/2 of surface Rh bonded to 9 Rh, and to N of the species", "r²SCAN": -0.06, "RPBE": -0.09, "PBEsol": -0.1}, {"member": "NH3", "note": "3d5/2 of surface Rh bonded to 9 Rh, and to N of the species", "r²SCAN": -0.04, "RPBE": -0.08, "PBEsol": -0.08}], "agreement": {"margin": 0.1, "all methods": {"on_each_member's_sign": {"agree": 0, "disagree": 0, "too_close_to_tell": 4}, "on_each_pair's_order": {"agree": 3, "disagree": 0, "too_close_to_tell": 3}}, "RPBE against r²SCAN": {"on_each_member's_sign": {"agree": 0, "disagree": 0, "too_close_to_tell": 4}, "on_each_pair's_order": {"agree": 3, "disagree": 0, "too_close_to_tell": 3}, "mean_difference": -0.03, "mean_absolute_difference_as_percent_of_the_mean_size": null, "mean_absolute_difference_in_changes_between_members_as_percent_of_their_mean_size": null}, "PBEsol against r²SCAN": {"on_each_member's_sign": {"agree": 0, "disagree": 0, "too_close_to_tell": 4}, "on_each_pair's_order": {"agree": 3, "disagree": 0, "too_close_to_tell": 3}, "mean_difference": -0.04, "mean_absolute_difference_as_percent_of_the_mean_size": null, "mean_absolute_difference_in_changes_between_members_as_percent_of_their_mean_size": null}}}]}